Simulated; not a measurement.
{"formula": "BaMg2S3", "space_group": "Immm", "property": "lattice thermal conductivity", "of": {"temperature_K": 300}, "method": {"name": "the phonons' Boltzmann equation with three-phonon, four-phonon and isotope scattering, and wave-like tunnelling between branches, on forces from r²SCAN", "program": "The DFT code, phono3py 4.13 and FourPhonon 1.3, with our own scripts for the force constants", "known_error": "In our test of r²SCAN near 300 K on 44 crystals that are bonded in three dimensions, it lay typically 13% above single crystals' measured values and 50% above polycrystals', and one in ten was off by a factor of 2."}, "notes": ["The crystal is taken as perfectly ordered, and any mixing of its elements on one kind of site, as in a solid solution, would usually lower the conductivity, and greatly if their masses differ widely.", "The conductivity is a mean over directions, for the perfect lattice as it is at 0 K, whether or not that survives to this temperature.", "The force constants were fitted to the forces in 156 randomly displaced supercells, with Born charges found by perturbation theory with r²SCAN.", "The strongest bonds set the cubic forces' share, which says little of a loosely held atom.", "The carriers' medians are weighted by the heat that each mode carries, and that of the free path needn't be the product of the other two. These medians follow whichever modes still carry the heat, so more scattering can raise them.", "Branches are counted from the lowest at each wavevector.", "The phonons' mesh has 1,950 wavevectors, and a listed mode's share of the heat is that of all its equivalent wavevectors together. The modes nearest Γ also stand for the longer waves that the mesh misses, so their shares, and those of the lowest frequencies, depend on the mesh.", "Tunnelling between branches is in the conductivity, and is left out of the shares of the heat and of the medians.", "An element's sites are numbered in the order in which the structure lists them.", "Wavevectors q are in the reciprocal axes of the conventional cell.", "The remaining notes are on the crystal's structure and ground state.", "The gap in r²SCAN is typically 20 to 30% too narrow, by our tests."], "values": {"conductivity_W_per_m_K": 3.4, "conductivity_by_axis_W_per_m_K": {"a": 3.2, "b": 4.2, "c": 2.7}, "isotopically_pure_conductivity_W_per_m_K": 3.4, "conductivity_in_100_nm_grains_W_per_m_K": 2.4, "conductivity_by_axis_within_one_100_nm_grain_W_per_m_K": {"a": 2.5, "b": 3.1, "c": 1.6}, "frequency_below_which_heat_is_carried_in_100_nm_grains_cm-1": {"50%": 131, "90%": 272}, "percent_of_heat_by_the_lowest_three_branches_in_100_nm_grains": 38, "lattice_thermal_diffusivity_mm2_per_s": 2.1, "isochoric_heat_capacity_MJ_per_m3_K": 1.64, "heat_carriers": {"median_free_path_nm": 7.6, "median_speed_km_per_s": 2.7, "median_lifetime_ps": 3.8, "percent_of_heat_capacity_that_carries_half_the_heat": 2.4}, "frequency_below_which_heat_is_carried_cm-1": {"50%": 64, "90%": 244}, "percent_of_heat_by_frequency_cm-1": {"0 to 50": 44, "50 to 100": 14, "100 to 150": 12, "150 to 200": 13, "200 to 250": 8, "250 to 300": 4, "over 300": 5}, "percent_of_heat_by_branch": {"1": 12, "2": 25, "3": 19, "4": 3, "5": 4, "6": 5, "7 to 18": 32}, "modes_that_carry_the_most_heat": [{"branch": 2, "at": "q = (0, 1/13, 0)", "equivalent_wavevectors": 2, "frequency_cm-1": 17, "speed_km_per_s": 3.3, "lifetime_ps": 410, "percent_of_heat": 7.6}, {"branch": 2, "at": "q = (0, 0, 1/5)", "equivalent_wavevectors": 2, "frequency_cm-1": 18, "speed_km_per_s": 3.3, "lifetime_ps": 320, "percent_of_heat": 6.2}, {"branch": 3, "at": "q = (1/15, 0, 0)", "equivalent_wavevectors": 2, "frequency_cm-1": 27, "speed_km_per_s": 4.9, "lifetime_ps": 69, "percent_of_heat": 3.2}, {"branch": 3, "at": "q = (0, 1/13, 1/5)", "equivalent_wavevectors": 4, "frequency_cm-1": 40, "speed_km_per_s": 5.0, "lifetime_ps": 32, "percent_of_heat": 2.5}, {"branch": 3, "at": "q = (0, 0, 1/5)", "equivalent_wavevectors": 2, "frequency_cm-1": 30, "speed_km_per_s": 5.6, "lifetime_ps": 38, "percent_of_heat": 2.1}, {"branch": 1, "at": "q = (1/15, 0, 1/5)", "equivalent_wavevectors": 4, "frequency_cm-1": 22, "speed_km_per_s": 2.9, "lifetime_ps": 65, "percent_of_heat": 1.7}, {"branch": 3, "at": "q = (1/15, 0, 1/5)", "equivalent_wavevectors": 4, "frequency_cm-1": 38, "speed_km_per_s": 4.8, "lifetime_ps": 16, "percent_of_heat": 1.2}, {"branch": 1, "at": "q = (1/15, 1/13, 1/5)", "equivalent_wavevectors": 8, "frequency_cm-1": 27, "speed_km_per_s": 2.8, "lifetime_ps": 24, "percent_of_heat": 1.1}], "heat_capacity_weighted_anharmonic_linewidth_percent_of_frequency": 2.9, "cubic_forces_at_classical_thermal_displacements_percent_of_harmonic": 19, "four_phonon_percent_of_heat_carrying_phonons_scattering": 10, "tunnelling_percent_of_conductivity": 7}, "structure": {"cell": {"a": 4.102, "b": 5.214, "c": 12.988}, "sites": [["Ba", "2a", 0, 0, 0], ["Mg", "4i", 0, 0, 0.3098], ["S", "2c", 0.5, 0.5, 0], ["S", "4j", 0.5, 0, 0.1996]], "relaxed_in": "r²SCAN", "starting_structure": "a calculated one from the Alexandria database"}, "ground_state": {"method": "r²SCAN", "program": "dft", "energy_above_hull_meV_per_atom": 23, "magnetic_order": "none"}, "notes_on_the_results": {"notes": ["The conductivity would be 11% higher without four-phonon scattering, and unchanged in the relaxation-time approximation.", "Our own correction for the longest sound waves, which phono3py's mesh samples poorly, gives 12% of the conductivity.", "The grains' walls are taken to scatter every phonon. The conductivity in grains includes 0.25 W/(m K) of tunnelling, which was calculated again with the walls' scattering added to the modes' widths. The values by axis within one grain include tunnelling.", "Tunnelling isn't calculated again for the mean values without four-phonon scattering and with one isotope of each element, but is held at 0.25 W/(m K).", "By the fitted force constants, the lowest optical mode at Γ is 75 cm⁻¹, moving the atoms mostly along a, with 44% of its kinetic energy on S (36% on S2), 32% on Ba and 24% on Mg; and the lowest mode of the waves that double the cell, at the zone-boundary point q = (0, 0, 1), is 45 cm⁻¹, moving the atoms mostly along a, with 77% of its kinetic energy on Ba and 22% on S (22% on S1). A mode can be low because its atoms are heavy, so these shares needn't show which atom is held most loosely.", "A separate calculation of its harmonic spectrum, by frozen waves, found no imaginary mode at its own wavevectors."]}, "run_times": {"this_property": ["Drawing of randomly displaced supercells: 1 s on 4 vCPUs (AMD EPYC).", "r²SCAN single point, 150 runs: from 10 s (18 atoms, 16 k-points) to 31 s (30 atoms, 12 k-points) on 4 vCPUs (AMD EPYC), summing to 45 min.", "r²SCAN single point, 10 runs: from 9 s (18 atoms, 48 k-points) to 18 s (30 atoms, 36 k-points) on 16 vCPUs (AMD EPYC), summing to 1.9 min.", "r²SCAN DFPT permittivity and Born charges with their ground state (6 atoms, 135 k-points, further k-points of its own for the field's response): 10 s on 16 vCPUs (AMD EPYC).", "phono3py and FourPhonon, phonon Boltzmann transport with three-phonon scattering and randomly sampled four-phonon processes, after a fit of force constants to given forces (6 atoms, 1,950 three-phonon q-points): 3.9 min on 16 vCPUs (AMD EPYC).", "Together these used 4.6 vCPU-hours."]}}